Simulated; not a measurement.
{"material": "amorphous SiO₂/largely crystalline HfO₂ with an oxide layer of 50% Ce and 50% Y", "family": "dipole layers between amorphous silica and largely crystalline hafnia", "design": {"dopant": "Y", "codopant": "Ce", "share": 50}, "added_cations_1e14_per_cm2": {"Ce": 3.63, "Y": 3.63}, "method": "Learned potentials made this structure. NEP89 quenched the two films, and PET-MAD relaxed them, and then, with every mass set to 25 u, melted the middle of the stack at 5000 K, held it at 3200 K for 4.5 ps, cooled it to 1400 K in 9 ps and then to 100 K, and relaxed it. r²SCAN at 500 eV (PAW, Γ point, dipole correction) then relaxed it for up to 12 steps, towards 0.12 eV/Å. Atoms tagged 0 stayed where the potentials put them, and those tagged 2 moved as one body. The undoped stacks' and crystalline oxides' values were calculated beforehand in the DFT code, with the same PAW files. A threshold shift is the vacuum step of a blank, which is the same stack with a layer of HfO₂, less this stack's.", "check_against_measurements": "This method missed its check: for six elements, differences between mean shifts were 0.32 V off, where 0.25 was allowed and predicting no change gives 0.44. That supports a large change's direction, and not its size. The other quantities are unchecked. No measured shift was compared for Ce. Measured with Y alone, in other stacks: −0.14 V for 0.1 nm of its oxide, and −0.22 V for 0.7 nm (Zheng et al., IEEE Transactions on Electron Devices, 2022).", "limits": "There is no silicon channel, gate metal or fixed charge, and the layer was put at the interface by hand. The potentials have no explicit long-range electrostatics. PET-MAD's energies favour large dipoles more than r²SCAN's do, so it probably exaggerates differences between layers. The slab's free faces can set its gap. The melt's height is fixed by an assumed volume for each oxide, which the added thickness mostly repeats.", "note": "This is one small glass. Its step scatters from glass to glass by 0.6 to 1.2 V, depending on the layer, so only the mean of many is a prediction. A state's shares are as the DFT code divides it among the atoms, and another division would give other shares.", "zero_of_the_shifts": "The blank only adds HfO₂ to HfO₂, which should shift nothing, yet its vacuum step lies 0.26 ± 0.05 V from that of the stack with no layer, for an unknown cause. So the zero of these shifts is unsure by about that much, and those from the blank were mostly more negative than the measured ones.", "threshold_shift_of_all_cells_V": {"mean": -0.413, "standard_error": 0.062, "cells": 125, "mean_from_the_stack_with_no_layer": -0.145}, "r2SCAN": {"vacuum_step_hafnia_less_silica_eV": -0.435, "slab_gap_eV": 0.972, "highest_filled_state_shares": {"O": 0.95, "Si": 0.0, "Hf": 0.05, "Y": 0.0, "Ce": 0.0}, "lowest_empty_state_shares": {"O": 0.04, "Si": 0.0, "Hf": 0.0, "Y": 0.0, "Ce": 0.96}, "threshold_shift_V": -1.355, "largest_force_left_eV_per_angstrom": 0.66, "dopants": {"Ce": {"effective_coordination_number": 4.63, "oxygen_bond_angstrom": 2.211, "share_of_its_oxygens_on_Si": 0.41, "share_of_its_oxygens_on_Hf": 0.73}, "Y": {"effective_coordination_number": 5.49, "oxygen_bond_angstrom": 2.295, "share_of_its_oxygens_on_Si": 0.58, "share_of_its_oxygens_on_Hf": 0.58}}, "Si_O_Si_bridges": 39, "oxygens_on_one_Si": 19, "O_O_bonds": 0}, "structure_from_the_learned_potentials": {"cell_angstrom": [10.5, 10.5, 29.0], "elements": "O O Si O Si O Si O O O O Si O Si O O Si O O O O O O Si O O O O Si O O O Si Si Si O O Si O O Si O Si O O Si Si O O Si O Si Si O Si Si O O O O O O O O O O O Si O O Si Si Hf O O Hf O Hf Hf O O O O O O Hf O Hf O O O O O Hf Hf O Hf Hf O O Hf Hf O O Hf Hf Hf O O Hf O Hf O O O O O O Hf Hf O O O Hf O Hf O O O O O O O O O O O O Hf O O O Hf Hf O O O O O O Y Ce O O O O Ce Ce O Y Y O Y O Ce O", "tags": "1110001100010010101011111100111101111010010011000101000010111001101101012222221122122222112122221221112112112121112222121212112111211111211211211111111111111111111111", "positions_angstrom": [[6.724, 3.041, 10.501], [10.414, 4.398, 14.544], [9.979, 3.22, 15.606], [10.055, 2.446, 8.839], [4.059, 4.326, 5.889], [10.076, 6.903, 7.68], [1.434, 5.747, 10.34], [4.649, 8.273, 14.289], [9.13, 8.247, 5.802], [6.52, 6.773, 7.644], [8.006, 0.011, 5.734], [5.05, 9.344, 10.508], [5.602, 4.932, 5.823], [1.937, 6.441, 5.581], [1.178, 7.24, 9.653], [5.473, 0.71, 6.471], [5.265, 3.497, 16.96], [7.048, 4.171, 7.876], [2.976, 10.109, 19.001], [9.766, 10.467, 7.587], [8.894, 0.336, 9.996], [5.465, 8.041, 9.628], [4.591, 0.093, 9.567], [3.465, 1.225, 9.363], [5.214, 4.94, 9.455], [7.081, 3.2, 13.26], [3.003, 5.303, 5.043], [2.064, 6.485, 7.206], [8.011, 10.268, 11.23], [4.206, 0.221, 15.717], [0.098, 4.874, 9.915], [8.338, 3.333, 15.603], [3.913, 1.186, 6.315], [7.23, 2.543, 14.754], [6.727, 4.381, 9.5], [6.459, 9.885, 11.113], [2.429, 9.223, 14.662], [9.46, 9.825, 6.097], [7.692, 5.476, 10.148], [7.665, 1.368, 7.928], [1.809, 9.397, 5.838], [8.16, 8.076, 9.525], [6.841, 5.403, 6.82], [6.835, 9.361, 7.847], [7.466, 0.923, 14.75], [10.267, 3.295, 10.265], [6.793, 7.977, 8.702], [0.389, 10.054, 5.313], [3.007, 0.001, 5.606], [3.966, 9.083, 15.558], [3.948, 2.685, 5.597], [3.848, 4.275, 8.957], [1.074, 7.456, 8.041], [0.328, 6.162, 5.276], [9.141, 1.09, 8.603], [9.542, 6.713, 6.154], [3.772, 5.872, 13.612], [3.537, 4.511, 7.37], [3.891, 2.777, 9.566], [7.971, 1.14, 12.157], [1.458, 5.987, 11.914], [3.166, 1.264, 7.761], [1.465, 8.93, 7.401], [0.987, 2.814, 11.192], [2.717, 5.068, 9.752], [2.218, 7.992, 5.076], [0.919, 8.16, 18.276], [7.655, 2.704, 11.797], [8.254, 5.712, 6.041], [2.345, 0.848, 10.487], [6.946, 0.243, 6.977], [1.696, 1.473, 11.876], [9.998, 8.941, 23.52], [2.994, 2.443, 21.951], [8.243, 4.847, 23.946], [8.247, 1.033, 22.431], [9.992, 2.446, 21.948], [4.745, 1.033, 22.434], [6.257, 0.312, 16.344], [9.735, 6.811, 16.666], [2.995, 7.691, 21.935], [1.246, 10.085, 23.952], [8.328, 6.291, 20.283], [8.249, 10.09, 23.952], [9.996, 5.164, 22.132], [6.497, 8.942, 23.524], [6.495, 10.418, 22.142], [1.248, 6.279, 22.414], [9.989, 9.542, 19.815], [4.631, 4.689, 16.148], [4.743, 10.089, 23.957], [3.222, 8.102, 16.688], [10.001, 7.692, 21.932], [2.997, 3.697, 23.533], [6.496, 3.7, 23.528], [8.244, 2.404, 23.904], [0.926, 10.277, 18.491], [9.994, 3.698, 23.53], [9.998, 10.418, 22.136], [4.116, 2.7, 17.809], [1.06, 8.068, 16.213], [9.618, 6.36, 14.627], [4.748, 2.402, 23.908], [8.496, 8.127, 18.659], [6.58, 5.463, 19.479], [1.246, 1.032, 22.43], [3.03, 1.66, 19.54], [1.25, 6.251, 20.295], [1.246, 7.643, 23.89], [10.058, 7.526, 19.786], [1.246, 4.841, 23.948], [8.166, 10.169, 18.885], [1.174, 1.126, 20.253], [4.722, 6.518, 20.106], [6.496, 5.165, 22.126], [8.249, 7.649, 23.886], [6.491, 2.444, 21.948], [2.998, 5.162, 22.134], [3.007, 5.262, 19.832], [8.247, 6.282, 22.412], [2.34, 3.227, 15.423], [4.748, 4.846, 23.948], [7.997, 3.752, 19.849], [2.996, 8.94, 23.522], [0.797, 10.034, 16.455], [7.874, 7.696, 16.844], [1.242, 2.398, 23.905], [5.03, 4.077, 20.059], [9.672, 1.041, 18.284], [8.91, 6.18, 12.765], [6.498, 7.694, 21.934], [1.889, 1.585, 17.705], [7.96, 9.744, 16.78], [6.204, 9.344, 19.248], [8.061, 1.174, 20.314], [9.879, 8.425, 14.73], [4.75, 7.648, 23.886], [6.654, 1.151, 18.076], [6.361, 2.449, 19.732], [2.996, 10.416, 22.139], [2.01, 3.512, 19.506], [8.82, 9.171, 12.079], [4.747, 6.28, 22.413], [2.112, 3.637, 17.319], [4.822, 1.228, 20.313], [0.772, 0.424, 12.695], [10.37, 1.761, 15.018], [6.45, 3.888, 17.984], [2.608, 2.178, 13.019], [1.267, 6.641, 14.649], [9.499, 10.383, 13.937], [2.868, 7.698, 13.035], [2.714, 5.465, 17.936], [3.93, 8.858, 11.551], [7.537, 6.578, 15.151], [5.891, 2.493, 15.739], [4.54, 8.476, 18.791], [9.088, 6.905, 10.959], [5.561, 8.844, 16.482], [5.343, 6.421, 15.257], [2.069, 4.402, 13.64], [0.052, 3.614, 17.098], [2.049, 1.035, 15.136], [6.396, 6.639, 17.825], [9.864, 2.676, 19.611], [9.065, 3.337, 11.341]]}, "structure_after_r2SCAN": {"cell_angstrom": [10.5, 10.5, 29.0], "elements": "O O Si O Si O Si O O O O Si O Si O O Si O O O O O O Si O O O O Si O O O Si Si Si O O Si O O Si O Si O O Si Si O O Si O Si Si O Si Si O O O O O O O O O O O Si O O Si Si Hf O O Hf O Hf Hf O O O O O O Hf O Hf O O O O O Hf Hf O Hf Hf O O Hf Hf O O Hf Hf Hf O O Hf O Hf O O O O O O Hf Hf O O O Hf O Hf O O O O O O O O O O O O Hf O O O Hf Hf O O O O O O Y Ce O O O O Ce Ce O Y Y O Y O Ce O", "tags": "1110001100010010101011111100111101111010010011000101000010111001101101012222221122122222112122221221112112112121112222121212112111211111211211211111111111111111111111", "positions_angstrom": [[6.692, 3.261, 10.498], [11.072, 4.378, 14.244], [10.646, 3.226, 15.34], [10.055, 2.446, 8.839], [4.059, 4.326, 5.889], [10.076, 6.903, 7.68], [1.435, 5.738, 10.344], [5.287, 7.83, 13.949], [9.13, 8.247, 5.802], [6.52, 6.773, 7.644], [8.006, 0.011, 5.734], [5.142, 9.407, 10.47], [5.602, 4.932, 5.823], [1.937, 6.441, 5.581], [1.185, 7.239, 9.654], [5.473, 0.71, 6.471], [6.02, 3.697, 16.622], [7.048, 4.171, 7.876], [3.787, 10.141, 18.596], [9.766, 10.467, 7.587], [8.909, 0.364, 10.026], [5.439, 8.069, 9.579], [4.819, 0.234, 9.567], [3.605, 1.266, 9.313], [5.213, 5.093, 9.401], [7.363, 3.444, 13.221], [3.003, 5.303, 5.043], [2.064, 6.485, 7.206], [8.036, 10.353, 11.316], [5.041, 0.04, 15.346], [0.127, 4.865, 9.891], [9.007, 3.377, 15.33], [3.913, 1.186, 6.315], [7.826, 2.592, 14.583], [6.734, 4.549, 9.477], [6.586, 9.672, 11.143], [3.232, 9.088, 14.436], [9.46, 9.825, 6.097], [7.692, 5.641, 10.142], [7.665, 1.368, 7.928], [1.809, 9.397, 5.838], [8.196, 8.116, 9.472], [6.841, 5.403, 6.82], [6.835, 9.361, 7.847], [8.141, 1.008, 14.5], [10.357, 3.277, 10.238], [6.793, 7.977, 8.702], [0.389, 10.054, 5.313], [3.007, 0.001, 5.606], [4.856, 8.86, 15.186], [3.948, 2.685, 5.597], [3.884, 4.329, 8.95], [1.074, 7.456, 8.041], [0.328, 6.162, 5.276], [9.141, 1.09, 8.603], [9.542, 6.713, 6.154], [4.349, 5.606, 12.795], [3.537, 4.511, 7.37], [4.006, 2.824, 9.524], [7.617, 1.267, 12.001], [1.466, 5.984, 11.919], [3.166, 1.264, 7.761], [1.465, 8.93, 7.401], [1.119, 2.811, 11.134], [2.735, 5.065, 9.786], [2.218, 7.992, 5.076], [1.76, 8.156, 17.944], [7.666, 2.82, 11.699], [8.254, 5.712, 6.041], [2.423, 0.824, 10.304], [6.946, 0.243, 6.977], [1.852, 1.414, 11.715], [10.804, 9.003, 23.129], [3.8, 2.506, 21.56], [9.049, 4.91, 23.556], [9.052, 1.095, 22.041], [10.798, 2.508, 21.558], [5.551, 1.095, 22.044], [7.001, 0.261, 16.132], [10.471, 6.998, 16.191], [3.8, 7.753, 21.544], [2.052, 10.147, 23.561], [9.134, 6.35, 19.896], [9.055, 10.152, 23.562], [10.802, 5.226, 21.741], [7.302, 9.004, 23.133], [7.3, 10.48, 21.752], [2.053, 6.341, 22.024], [10.809, 9.584, 19.422], [5.685, 4.87, 15.586], [5.548, 10.151, 23.567], [4.052, 8.133, 16.472], [10.807, 7.754, 21.541], [3.802, 3.759, 23.142], [7.301, 3.762, 23.137], [9.05, 2.466, 23.513], [1.739, 10.273, 18.098], [10.8, 3.76, 23.14], [10.803, 10.48, 21.745], [4.835, 2.94, 17.461], [1.899, 7.964, 15.911], [10.329, 6.352, 14.288], [5.553, 2.464, 23.517], [9.288, 8.209, 18.226], [7.326, 5.488, 19.268], [2.052, 1.094, 22.04], [3.839, 1.683, 19.121], [2.047, 6.26, 19.903], [2.052, 7.705, 23.5], [10.83, 7.569, 19.402], [2.052, 4.904, 23.557], [9.042, 10.258, 18.424], [1.98, 1.151, 19.835], [5.449, 6.548, 19.798], [7.302, 5.227, 21.736], [9.054, 7.711, 23.495], [7.297, 2.506, 21.557], [3.804, 5.224, 21.743], [3.791, 5.215, 19.49], [9.052, 6.344, 22.022], [3.181, 3.233, 15.084], [5.553, 4.908, 23.558], [8.822, 3.778, 19.52], [3.801, 9.002, 23.132], [1.422, 9.942, 16.034], [8.33, 7.713, 16.538], [2.047, 2.461, 23.514], [5.78, 4.08, 19.77], [10.524, 1.072, 17.862], [9.036, 6.137, 12.627], [7.304, 7.757, 21.543], [2.718, 1.569, 17.246], [8.811, 9.74, 16.214], [6.944, 9.61, 18.213], [8.896, 1.184, 19.92], [11.012, 8.193, 13.926], [5.555, 7.71, 23.495], [7.678, 1.355, 17.67], [7.18, 2.482, 19.359], [3.802, 10.478, 21.748], [2.721, 3.509, 19.104], [8.917, 9.342, 12.206], [5.552, 6.343, 22.022], [2.828, 3.705, 16.942], [5.636, 1.259, 19.884], [0.935, 0.373, 12.486], [11.104, 1.767, 14.858], [7.177, 4.045, 17.696], [2.947, 2.013, 12.752], [2.24, 6.388, 14.561], [10.144, 10.236, 14.089], [3.239, 7.531, 12.853], [3.558, 5.47, 17.575], [3.962, 9.023, 11.473], [8.303, 6.523, 14.925], [6.533, 2.47, 15.581], [5.288, 8.383, 18.344], [9.169, 7.091, 10.94], [6.457, 8.7, 15.938], [6.322, 5.891, 13.931], [2.664, 4.236, 13.272], [0.755, 3.678, 16.809], [2.836, 0.982, 14.935], [7.044, 6.782, 17.778], [10.679, 2.718, 19.251], [9.14, 3.263, 11.272]]}, "run_times": ["melt and quench of 2 cells with the learned potential PET-MAD, 64 runs (166 atoms): 2,122 to 6,489 s each on 4 vCPUs (AMD EPYC, Intel Xeon).", "r²SCAN relaxation, 128 runs (166 atoms): 437 to 18,633 s each on 16 vCPUs (AMD EPYC, Intel Xeon).", "HSE06 single point, 4 runs (166 atoms): 492 to 839 s each on 16 vCPUs (AMD EPYC)."]}